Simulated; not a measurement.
{"formula": "Cs3CuCd2Cl9", "space_group": "C2/m", "property": "orbital make-up of the electronic states", "method": {"name": "r²SCAN+U+rVV10 (U = 3 eV on Cu), with Löwdin's projections of the states", "program": "our DFT code", "known_error": "In our tests on eleven compounds of Cr to Ni, VASP's U, which acts on other orbitals than our DFT code's, gave the d states 1 to 9 points more of the valence edge, in one made the lowest empty state another band's, and moved the d states' centre up by up to 0.4 eV and the anion's p down by up to 0.6 in the five where those were compared, while another choice of orbitals often changes a share by 10 to 60% of itself."}, "notes": ["Our DFT code projects the states on free atoms' orbitals, made orthogonal by Löwdin's method, and our own script averages over energy, so counts and shares are approximate.", "A shell's centre is the mean energy of the middle 80% of its filled states, over all its element's atoms, and its marks are the means around their 10% and 90% points. Its count includes its share of the bonds, so a formally empty shell has one too.", "In our tests against measurement (in arXiv:1505.05245 and arXiv:2007.11150), r²SCAN put the d states of Zn and Cd 1.6 to 3.2 eV too high.", "Energies are from the valence-band top, and states are counted down to −12 eV, or −17 for Cs 5p, Cd 4d and Cl 3p. A shell may have gaps between its marks, so its centre is a mean and needn't be a level. Weight in a distant band can pull a mark far out, and the centre too.", "The U lowers the filled states of the shell that it acts on and raises the empty ones, so these figures depend on its size.", "The shares of the highest filled and the lowest empty state are means over any states that are degenerate with them. Those within 0.3 eV can differ, since a flatter band nearby can outweigh that state.", "The rest of the states lies in shells that aren't named, such as most elements' outer s, or in no orbital, as between the atoms. Most metals' empty p shells aren't projected on, so their neighbours' counts and shares take in part of that weight.", "The empty d shell of Cs isn't projected on, so the other atoms' shares take in part of that weight.", "These states are calculated without spin–orbit coupling, which would split Cs 5p.", "The remaining notes are on the crystal's structure and ground state.", "In our tests on five chlorides and bromides, the gap in r²SCAN with a U was up to 1.5 eV too narrow.", "r²SCAN+U+rVV10 can choose the wrong magnetic order, or give one to a crystal that really has none.", "With a U, an order of the d orbitals can distort a crystal far more than it really does."], "caution": "The crystal's structure or ground state is in some doubt; see the notes after the results.", "values": {"filled_shells": {"Cs 5p": {"electrons_per_atom": 6.0, "centre_eV": -6.02, "lower_mark_eV": -6.1, "upper_mark_eV": -5.6}, "Cu 3d": {"electrons_per_atom": 9.3, "centre_eV": -3.44, "lower_mark_eV": -4.7, "upper_mark_eV": -1.5}, "Cd 4d": {"electrons_per_atom": 10.0, "centre_eV": -7.06, "lower_mark_eV": -7.3, "upper_mark_eV": -6.5}, "Cl 3p": {"electrons_per_atom": 5.7, "centre_eV": -1.52, "lower_mark_eV": -3.8, "upper_mark_eV": -0.5}}, "shares_within_0.3_eV_of_the_valence_band_top_percent": {"Cl 3p": 82, "Cu 3d": 11, "Cd 4d": 5, "the rest": 2}, "shares_within_0.3_eV_of_the_conduction_band_bottom_percent": {"Cu 3d": 53, "Cl 3p": 40, "Cd 4d": 1, "the rest": 6}, "shares_of_the_highest_filled_state_percent": {"Cl 3p": 80, "Cu 3d": 13, "Cd 4d": 6, "the rest": 1}, "shares_of_the_lowest_empty_state_percent": {"Cu 3d": 55, "Cl 3p": 38, "Cd 4d": 1, "the rest": 6}}, "structure": {"cell": {"a": 12.723, "b": 7.172, "c": 8.896, "beta": 91.74}, "sites": [["Cs", "2a", 0, 0, 0], ["Cs", "4i", 0.33, 0, 0.6676], ["Cu", "2c", 0, 0, 0.5], ["Cd", "4i", 0.3368, 0, 0.1749], ["Cl", "2b", 0, 0.5, 0], ["Cl", "4e", 0.25, 0.25, 0], ["Cl", "4i", 0.1786, 0, 0.3383], ["Cl", "8j", 0.0711, 0.2316, 0.658]], "relaxed_in": "r²SCAN+U+rVV10 (U = 3 eV on Cu)", "starting_structure": "a calculated one from the Alexandria database"}, "ground_state": {"method": "r²SCAN+U+rVV10", "program": "our DFT code", "energy_above_hull_meV_per_atom": 19, "magnetic_order": "antiferromagnetic"}, "notes_on_the_results": {"notes": ["The highest energy at which Cs 5p holds most of the states is −5.87 eV, and the next band begins 0.45 eV above that.", "The remaining notes are on the crystal's structure and ground state.", "The crystal's relaxation began in space group P-3m1 with 15 atoms in the primitive cell, and didn't keep that symmetry.", "The electrons with a U may settle in several states, and this is the lowest that a search found in this cell."]}, "run_times": {"this_property": ["Our DFT code, r²SCAN+U+rVV10 single point with density of states (30 atoms, 36 k-points, 288-point k-mesh for the density of states, spin-polarised): 5.7 min on 16 vCPUs (Intel Xeon)."]}}